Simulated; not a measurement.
{"material": "CuZn(110) on YPO₄(100) (zircon structure)", "family": "metal films on oxides and halides", "design": {"metal": "CuZn(110)", "substrate": "YPO4(100)"}, "interface": "CuZn(110) on YPO₄(100) (zircon structure)", "metal_structure": "caesium chloride", "model": "A clean film on a clean face, at 0 K. It is strained to a common cell with at least six of its atoms to a layer, and never to a smaller one or a multiple of that, even where the two lattices match, so it usually meets the face at many different sites. The work of adhesion is the work to part them, or twice the metal's surface energy if that is less. The contact angle follows from it by the Young–Dupré equation.", "method": "r²SCAN+rVV10 with PAW at 450 eV, in the DFT code. The learned potential PET-MAD searched for the face's reconstruction and the film's placing, and DFT relaxed the lowest that it found, with the ceramic's lower half held and the film's outer layers rigid. There is no dipole correction. Each material's crystal and surface energy, and an insulator's band edges, were calculated once beforehand, and aren't among this design's timed runs.", "check_against_measurements": {"summary": "The work of adhesion was compared with published wetting, mostly read at second hand (Harding 1970, Ogino 1973, Li 1992, Gladkikh 2015, and others). Nearly all is of liquid drops, whose works were divided by 0.78, the median ratio of the liquids' measured tensions to the calculated surface energies. On 46 pairs, changes were 0.73 J/m² off, against 0.84 for predicting none, but changes of substrate alone were no better than predicting none, and Fe, Co and Ni on silica came out about 1 J/m² too low. So the least change is supported only for a change of metal. A single contact angle, fitted to all pairs, does better, at 0.60. Pairs that reacted in the laboratory were left out, though some are allowed here, such as Ti on MgO. The angle was not scored, and the height and the barrier are unchecked. Three pairs that were found later, on Y₂O₃ and BaTiO₃, were missed by 0.4 to 0.6 J/m², and leave those figures nearly as they are. Only 16 of the listed crystals were compared, so the rest are unchecked, as are films of Sb, Bi and compounds.", "properties": {"work of adhesion": {"bar": "missed, with an error in a change of 0.73 J/m² where at most 0.45 was allowed, and 73% of signs right where 80% were needed", "least_change_taken_as_resolved": "0.8 J/m²"}}, "failed": {"a work of adhesion's change between two substrates": "an error in a change of 0.68 J/m², against a bar of 0.45 and 0.60 for predicting no change"}}, "warnings": ["The film is perfectly ordered, and none of its elements is let gather at a face. Its contact angle is only formal."], "work_of_adhesion_J_per_m2": 0.61, "work_to_part_J_per_m2": 0.61, "work_to_part_before_sides_relax_J_per_m2": 0.78, "work_to_part_by_PET_MAD_J_per_m2": 0.41, "given_back_as_sides_relax_J_per_m2": {"film": 0.05, "ceramic": 0.12}, "contact_angle_degrees": 128, "metal_surface_energy_J_per_m2": 1.61, "ceramic_surface_energy_mean_of_both_faces_J_per_m2": 0.93, "first_layer_above_highest_ceramic_atom_angstrom": 2.12, "first_layer_to_nearest_ceramic_atom": {"Cu–O": {"least_angstrom": 2.19, "mean_angstrom": 2.96, "film_atoms": 7, "film_atoms_near_the_least": 2, "near_means_within_angstrom": 0.35}, "Cu–P": {"least_angstrom": 3.65, "mean_angstrom": 3.8, "film_atoms": 7, "film_atoms_near_the_least": 7, "near_means_within_angstrom": 0.35}, "Cu–Y": {"least_angstrom": 3.52, "mean_angstrom": 3.81, "film_atoms": 7, "film_atoms_near_the_least": 4, "near_means_within_angstrom": 0.35}, "Zn–O": {"least_angstrom": 2.17, "mean_angstrom": 2.83, "film_atoms": 7, "film_atoms_near_the_least": 2, "near_means_within_angstrom": 0.35}, "Zn–P": {"least_angstrom": 3.3, "mean_angstrom": 3.87, "film_atoms": 7, "film_atoms_near_the_least": 4, "near_means_within_angstrom": 0.35}, "Zn–Y": {"least_angstrom": 3.33, "mean_angstrom": 3.85, "film_atoms": 7, "film_atoms_near_the_least": 3, "near_means_within_angstrom": 0.35}}, "in_the_top_angstrom_of_a_cell_of_the_bare_face": "2 O", "area_angstrom2": 82.8, "film_principal_strains": [0.0492, -0.0564], "angle_as_laid_between_film_shortest_in_plane_bond_and_face_shortest_repeat_degrees": 34.4, "k_mesh": [3, 3, 1], "electron_barrier_with_HSE06_edges_eV": 3.55, "ceramic_HSE06_gap_on_its_mesh_eV": 7.91, "barrier_range_over_the_middle_atoms_eV": 0.11, "barrier_definition": "The bulk's HSE06 conduction edge, lined up on the electrostatic potential at the slab's middle atoms, less the slab's r²SCAN+rVV10 Fermi level. The range is the span of those atoms' line-ups. That span is between single sites of a thin, relaxed slab, and isn't the mean's error. In 173 test designs the innermost atoms alone moved the mean by at most about 0.25 eV.", "bulk_HSE06_and_r2SCAN_edges_seconds_on_16_CPUs": 46, "crystals": ["YPO₄ is indexed in I41/amd, with a = 6.876 Å, c = 6.019 Å, as DFT relaxed it. It started from the Crystallography Open Database's entry 1530427, which PET-MAD relaxed first.", "CuZn is indexed in Pm-3m, with a = 2.906 Å, as DFT relaxed it. It started from the Crystallography Open Database's entry 9008814, which PET-MAD relaxed first."], "structure_relaxed_by_PET_MAD": {"cell_angstrom": [[6.019, 6.876, 0.0], [-6.019, 6.876, 0.0], [0.0, 0.0, 28.678]], "elements": ["O", "O", "O", "O", "P", "P", "O", "O", "O", "O", "O", "O", "Y", "Y", "Y", "Y", "P", "P", "O", "O", "O", "O", "O", "O", "O", "O", "O", "O", "P", "P", "O", "O", "O", "O", "O", "O", "Y", "Y", "Y", "Y", "P", "P", "O", "O", "O", "O", "O", "O", "O", "O", "O", "O", "P", "P", "O", "O", "O", "O", "O", "O", "Y", "Y", "Y", "Y", "P", "P", "O", "O", "O", "O", "O", "O", "Zn", "Zn", "Zn", "Zn", "Zn", "Zn", "Zn", "Cu", "Cu", "Cu", "Cu", "Cu", "Cu", "Cu", "Zn", "Zn", "Zn", "Zn", "Zn", "Zn", "Zn", "Cu", "Cu", "Cu", "Cu", "Cu", "Cu", "Cu", "Zn", "Zn", "Zn", "Zn", "Zn", "Zn", "Zn", "Cu", "Cu", "Cu", "Cu", "Cu", "Cu", "Cu", "Zn", "Zn", "Zn", "Zn", "Zn", "Zn", "Zn", "Cu", "Cu", "Cu", "Cu", "Cu", "Cu", "Cu"], "positions_angstrom": [[-2.498, 10.314, 5.5], [-2.498, 3.437, 5.5], [-2.018, 6.876, 5.5], [4.0, 6.876, 5.5], [-1.488, 10.315, 6.621], [-1.488, 3.439, 6.621], [-4.031, 8.064, 6.608], [1.987, 8.064, 6.608], [-0.482, 9.127, 6.607], [-0.482, 2.251, 6.607], [-0.484, 11.503, 6.606], [-0.484, 4.627, 6.606], [1.598, 3.438, 6.745], [1.598, 10.315, 6.745], [5.924, 6.877, 6.743], [-0.094, 6.877, 6.743], [-3.027, 6.876, 6.622], [2.992, 6.876, 6.622], [1.987, 5.688, 6.609], [-4.032, 5.688, 6.609], [-2.133, 6.876, 7.91], [3.885, 6.876, 7.91], [-2.38, 10.314, 7.911], [-2.38, 3.438, 7.911], [-5.48, 6.876, 8.936], [0.538, 6.876, 8.936], [0.966, 3.439, 8.935], [0.966, 10.316, 8.935], [-4.514, 6.876, 10.14], [1.505, 6.876, 10.14], [-0.959, 11.52, 10.14], [-0.959, 4.644, 10.14], [2.463, 5.671, 10.14], [-3.556, 5.671, 10.14], [-3.556, 8.082, 10.14], [2.463, 8.082, 10.14], [-1.505, 6.876, 10.14], [4.514, 6.876, 10.14], [3.009, 3.438, 10.14], [-3.009, 3.438, 10.14], [0.0, 3.438, 10.14], [-0.0, 10.315, 10.14], [-0.959, 9.109, 10.14], [-0.959, 2.233, 10.14], [0.958, 3.448, 11.361], [0.955, 10.314, 11.366], [-5.472, 6.868, 11.36], [0.551, 6.876, 11.366], [-2.421, 10.31, 12.388], [-2.44, 3.454, 12.397], [-2.067, 6.861, 12.396], [3.929, 6.87, 12.389], [-1.48, 10.305, 13.61], [-1.46, 3.421, 13.585], [-4.019, 8.075, 13.552], [2.014, 8.078, 13.621], [-0.501, 9.11, 13.625], [-0.484, 2.233, 13.547], [-0.504, 11.502, 13.632], [-0.516, 4.638, 13.622], [1.55, 3.441, 13.581], [1.549, 10.31, 13.575], [5.98, 6.864, 13.577], [-0.037, 6.88, 13.574], [-3.045, 6.885, 13.585], [2.991, 6.882, 13.613], [2.014, 5.686, 13.643], [-3.993, 5.671, 13.611], [-2.107, 6.946, 14.798], [3.978, 6.891, 14.782], [-2.461, 10.307, 14.783], [-2.399, 3.345, 14.797], [0.766, 15.446, 16.728], [-0.921, 11.501, 16.953], [3.32, 14.449, 16.77], [-1.832, 16.446, 16.762], [-3.626, 12.508, 16.965], [-4.498, 17.448, 16.937], [-0.068, 20.302, 16.945], [2.912, 16.933, 16.832], [1.124, 13.016, 16.88], [-0.463, 9.012, 16.991], [0.366, 17.866, 16.886], [-1.405, 13.963, 16.835], [-2.309, 18.879, 17.086], [-4.075, 14.982, 16.983], [1.52, 17.1, 18.988], [-0.232, 13.203, 19.007], [4.057, 16.132, 18.964], [-1.034, 18.096, 19.019], [-2.779, 14.173, 18.982], [2.292, 12.195, 19.042], [-5.375, 15.141, 19.092], [1.914, 14.638, 18.968], [0.173, 10.693, 19.11], [-1.549, 20.543, 18.981], [-0.64, 15.632, 18.923], [-2.386, 11.689, 18.997], [-3.205, 16.616, 18.954], [1.058, 19.547, 19.117], [0.772, 15.524, 21.123], [-0.948, 11.594, 21.123], [3.351, 14.541, 21.123], [-1.808, 16.506, 21.123], [-3.527, 12.577, 21.123], [-4.387, 17.488, 21.123], [-0.088, 20.435, 21.123], [2.922, 16.997, 21.123], [1.202, 13.068, 21.123], [-0.518, 9.138, 21.123], [0.342, 17.98, 21.123], [-1.378, 14.05, 21.123], [-2.238, 18.962, 21.123], [-3.957, 15.032, 21.123], [1.632, 17.488, 23.178], [-0.088, 13.559, 23.178], [4.211, 16.506, 23.178], [-0.948, 18.471, 23.178], [-2.668, 14.541, 23.178], [2.492, 12.577, 23.178], [-5.247, 15.524, 23.178], [2.062, 15.032, 23.178], [0.342, 11.103, 23.178], [-1.378, 20.926, 23.178], [-0.518, 16.015, 23.178], [-2.238, 12.086, 23.178], [-3.097, 16.997, 23.178], [1.202, 19.944, 23.178]]}, "structure_relaxed_by_DFT": {"cell_angstrom": [[6.019, 6.876, 0.0], [-6.019, 6.876, 0.0], [0.0, 0.0, 28.678]], "elements": ["O", "O", "O", "O", "P", "P", "O", "O", "O", "O", "O", "O", "Y", "Y", "Y", "Y", "P", "P", "O", "O", "O", "O", "O", "O", "O", "O", "O", "O", "P", "P", "O", "O", "O", "O", "O", "O", "Y", "Y", "Y", "Y", "P", "P", "O", "O", "O", "O", "O", "O", "O", "O", "O", "O", "P", "P", "O", "O", "O", "O", "O", "O", "Y", "Y", "Y", "Y", "P", "P", "O", "O", "O", "O", "O", "O", "Zn", "Zn", "Zn", "Zn", "Zn", "Zn", "Zn", "Cu", "Cu", "Cu", "Cu", "Cu", "Cu", "Cu", "Zn", "Zn", "Zn", "Zn", "Zn", "Zn", "Zn", "Cu", "Cu", "Cu", "Cu", "Cu", "Cu", "Cu", "Zn", "Zn", "Zn", "Zn", "Zn", "Zn", "Zn", "Cu", "Cu", "Cu", "Cu", "Cu", "Cu", "Cu", "Zn", "Zn", "Zn", "Zn", "Zn", "Zn", "Zn", "Cu", "Cu", "Cu", "Cu", "Cu", "Cu", "Cu"], "positions_angstrom": [[-2.498, 10.314, 5.5], [-2.498, 3.437, 5.5], [-2.018, 6.876, 5.5], [4.0, 6.876, 5.5], [-1.488, 10.315, 6.621], [-1.488, 3.439, 6.621], [-4.031, 8.064, 6.608], [1.987, 8.064, 6.608], [-0.482, 9.127, 6.607], [-0.482, 2.251, 6.607], [-0.484, 11.503, 6.606], [-0.484, 4.627, 6.606], [1.598, 3.438, 6.745], [1.598, 10.315, 6.745], [5.924, 6.877, 6.743], [-0.094, 6.877, 6.743], [-3.027, 6.876, 6.622], [2.992, 6.876, 6.622], [1.987, 5.688, 6.609], [-4.032, 5.688, 6.609], [-2.133, 6.876, 7.91], [3.885, 6.876, 7.91], [-2.38, 10.314, 7.911], [-2.38, 3.438, 7.911], [-5.48, 6.876, 8.936], [0.538, 6.876, 8.936], [0.966, 3.439, 8.935], [0.966, 10.316, 8.935], [-4.514, 6.876, 10.14], [1.505, 6.876, 10.14], [-0.959, 11.52, 10.14], [-0.959, 4.644, 10.14], [2.463, 5.671, 10.14], [-3.556, 5.671, 10.14], [-3.556, 8.082, 10.14], [2.463, 8.082, 10.14], [-1.505, 6.876, 10.14], [4.514, 6.876, 10.14], [3.009, 3.438, 10.14], [-3.009, 3.438, 10.14], [0.0, 3.438, 10.14], [0.0, 10.315, 10.14], [-0.959, 9.109, 10.14], [-0.959, 2.233, 10.14], [0.966, 3.446, 11.345], [0.963, 10.314, 11.35], [-5.48, 6.868, 11.345], [0.543, 6.876, 11.351], [-2.433, 10.312, 12.351], [-2.448, 3.457, 12.367], [-2.059, 6.855, 12.365], [3.937, 6.872, 12.351], [-1.485, 10.306, 13.57], [-1.462, 3.42, 13.554], [-4.022, 8.076, 13.508], [2.011, 8.076, 13.576], [-0.505, 9.111, 13.574], [-0.485, 2.231, 13.505], [-0.51, 11.504, 13.584], [-0.511, 4.634, 13.588], [1.553, 3.441, 13.588], [1.55, 10.309, 13.595], [5.975, 6.866, 13.584], [-0.042, 6.878, 13.599], [-3.046, 6.886, 13.551], [2.993, 6.882, 13.574], [2.019, 5.683, 13.596], [-4.0, 5.673, 13.577], [-2.112, 6.946, 14.766], [3.976, 6.896, 14.744], [-2.461, 10.302, 14.744], [-2.398, 3.346, 14.767], [0.754, 15.441, 16.748], [-0.916, 11.483, 16.93], [3.305, 14.443, 16.759], [-1.828, 16.431, 16.751], [-3.646, 12.503, 16.933], [-4.511, 17.446, 16.918], [-0.06, 20.293, 16.946], [2.901, 16.935, 16.828], [1.118, 13.018, 16.892], [-0.47, 8.997, 16.981], [0.357, 17.862, 16.904], [-1.416, 13.947, 16.84], [-2.303, 18.872, 17.044], [-4.078, 14.996, 16.955], [1.503, 17.063, 18.967], [-0.256, 13.161, 18.986], [4.037, 16.105, 18.929], [-1.059, 18.065, 18.981], [-2.803, 14.143, 18.946], [2.284, 12.171, 18.998], [-5.388, 15.102, 19.056], [1.884, 14.604, 18.954], [0.163, 10.656, 19.072], [-1.571, 20.517, 18.949], [-0.661, 15.595, 18.911], [-2.405, 11.663, 18.946], [-3.219, 16.591, 18.917], [1.042, 19.502, 19.084], [0.779, 15.546, 21.07], [-0.941, 11.616, 21.07], [3.358, 14.563, 21.07], [-1.8, 16.528, 21.07], [-3.52, 12.599, 21.07], [-4.38, 17.51, 21.07], [-0.081, 20.457, 21.07], [2.929, 17.019, 21.07], [1.209, 13.09, 21.07], [-0.511, 9.16, 21.07], [0.349, 18.002, 21.07], [-1.371, 14.072, 21.07], [-2.23, 18.984, 21.07], [-3.95, 15.054, 21.07], [1.639, 17.51, 23.125], [-0.081, 13.581, 23.125], [4.218, 16.528, 23.125], [-0.941, 18.493, 23.125], [-2.66, 14.563, 23.125], [2.499, 12.599, 23.125], [-5.24, 15.546, 23.125], [2.069, 15.054, 23.125], [0.349, 11.125, 23.125], [-1.371, 20.948, 23.125], [-0.511, 16.037, 23.125], [-2.23, 12.108, 23.125], [-3.09, 17.019, 23.125], [1.209, 19.966, 23.125]]}, "run_times": ["search of a film's placings with PET-MAD (128 atoms): 230 s on 16 vCPUs (AMD EPYC).", "r²SCAN+rVV10 relaxation of a slab, 5 runs (56 to 128 atoms): 36 to 357 s each on 16 vCPUs (AMD EPYC, Intel Xeon).", "r²SCAN+rVV10 levels of a slab (128 atoms): 138 s on 16 vCPUs (Intel Xeon)."]}